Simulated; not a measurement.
{"formula": "InTaSe2", "space_group": "P-6m2", "property": "plasma frequency and Fermi velocity", "method": {"name": "r²SCAN", "program": "The DFT code and BoltzTraP2 26.3.1", "known_error": "In our tests on 28 metals, its plasma frequencies missed the measured ones by 13% in the median and were mostly too high, most of all in the magnets Fe and FeSn, at 1.7 and 2.6 times the measured."}, "notes": ["BoltzTraP2 interpolated the bands from 200 irreducible k-points. The sums over the Fermi surface are at 300 K, without spin–orbit coupling. The plasma frequency is Drude's, unscreened. All electrons are taken to have one mean free path λ, which isn't calculated. Correlations that make electrons heavier are left out.", "The remaining notes are on the crystal's structure and ground state.", "A crystal with this formula and space group has been made, but this one began from another, predicted structure, and needn't have the same arrangement of atoms."], "structure": {"cell": {"a": 3.433, "c": 9.054}, "sites": [["In", "1a", 0, 0, 0], ["Ta", "1d", "1/3", "2/3", 0.5], ["Se", "2i", "2/3", "1/3", 0.3152]], "relaxed_in": "r²SCAN", "starting_structure": "a calculated one from the Alexandria database"}, "values": {"plasma_frequency_eV": 3.4, "rms_fermi_velocity_1e5_m_per_s": 4.53, "resistivity_times_mean_free_path_1e-16_ohm_m2": 20.8, "lowest_plasma_frequency_eV": 2.74, "highest_plasma_frequency_eV": 3.69, "resistivity_times_mean_free_path_along_best_axis_1e-16_ohm_m2": 17.6, "resistivity_times_mean_free_path_along_worst_axis_1e-16_ohm_m2": 33.2}, "ground_state": {"method": "r²SCAN", "program": "dft", "energy_above_hull_meV_per_atom": 32, "magnetic_order": "none"}, "notes_on_the_results": {"notes": ["The plasma frequency is 3.69 eV in the ab plane and 2.74 along c, with a root mean square of 3.40. On their own k-mesh, these sums have 0.50 states per eV and atom at the Fermi level.", "The resistivity times λ is 17.6 × 10⁻¹⁶ Ω m² in the ab plane and 33.2 along c, with a harmonic mean of 20.8.", "The remaining notes are on the crystal's structure and ground state.", "The crystal lies 32 meV per atom above another structure of this formula, one from the Materials Project in space group P-6m2 too but with its atoms arranged differently."]}, "run_times": {"this_property": ["r²SCAN single point with band energies, 3 runs (4 atoms, 720 k-points): from 11 s (bands at 72 k-points) to 18 s (bands at 320 k-points) on 4 vCPUs (Intel Xeon), summing to 46 s.", "BoltzTraP2, band interpolation and Boltzmann transport, 2 runs (4 atoms, 2 bands): 7 s (72 irreducible k-points) and 7 s (200 irreducible k-points) on 4 vCPUs (Intel Xeon).", "Together these used 4.0 vCPU-minutes."]}}